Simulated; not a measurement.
{"formula": "SrNiAuSn2", "space_group": "P4/nmm", "property": "relaxed structure and formation energy", "method": {"name": "r²SCAN", "program": "dft", "known_error": "On alloys and other crystals with few anions or none in our tests, it missed measured formation enthalpies by 0.05 eV per atom and volumes by 1.5% on average. Its competing phases and elements may have used any of our builds. Put on one zero, their energies agreed within 0.13 meV per atom in nine of ten, but about one magnetic run in fifty ended in another state."}, "notes": ["A learned potential took the relaxation's first steps, and DFT finished it. No distortion of lower symmetry was looked for, except any that an order of spins or orbitals brings, so the crystal may be unstable against one.", "The values with spin–orbit coupling rest on a further run, with no atom moved. All the others leave it out.", "The hull is built from a list of measured and predicted phases of these elements, in the same method. Most of those were relaxed by a learned potential and then loosely by DFT, which in a few left the potential's cell as it was.", "In our tests the cohesive energies of 22 transition metals missed by 0.4 eV per atom on average, and a compound carries its elements' errors in proportion.", "The states at the Fermi level are averaged over about 0.1 eV.", "A label such as Sn1 counts that element's sites, in the structure's order.", "Our list of phases has no other structure of this formula, so none was compared.", "r²SCAN puts grey tin, the reference for Sn, about 0.1 eV per atom too far below white tin, the metal (against the real difference in Mehl et al., arXiv:2010.07168). So a metal's formation energy can be about 0.1 eV too high for each Sn atom, as our fit to measured intermetallics also finds, with a wide scatter. That changes its energy above the hull only where elemental Sn is a competing phase."], "structure": {"origin_choice": 2, "cell": {"a": 4.633, "c": 10.482}, "sites": [["Sr", "2c", 0.25, 0.25, 0.2472], ["Ni", "2c", 0.25, 0.25, 0.6106], ["Au", "2a", 0.75, 0.25, 0], ["Sn", "2b", 0.75, 0.25, 0.5], ["Sn", "2c", 0.25, 0.25, 0.8496]], "relaxed_in": "r²SCAN", "before_relaxation": {"source": "a guess, made by putting other elements into a known structure and scaling its cell", "space_group": "P4/nmm", "origin_choice": 2, "cell": {"a": 4.7, "c": 10.552}, "sites": [["Sr", "2c", 0.25, 0.25, 0.2475], ["Ni", "2c", 0.25, 0.25, 0.6175], ["Au", "2a", 0.75, 0.25, 0], ["Sn", "2b", 0.75, 0.25, 0.5], ["Sn", "2c", 0.25, 0.25, 0.8651]]}}, "values": {"formation_energy_eV_per_atom": -0.515, "energy_above_hull_meV_per_atom": 58, "cohesive_energy_eV_per_atom": 3.79, "band_gap_eV": 0.0, "states_at_fermi_level_per_eV_per_atom": 0.42, "unenhanced_sommerfeld_coefficient_mJ_per_K2_per_mol_of_atoms": 0.98, "density_g_per_cm3": 8.57, "volume_Å3_per_atom": 22.5, "magnetic_order": "none", "formation_energy_with_spin_orbit_eV_per_atom": -0.517, "band_gap_with_spin_orbit_eV": 0.0, "states_at_fermi_level_with_spin_orbit_per_eV_per_atom": 0.42, "dimensions_of_bonding": 3, "is_polar": false, "nearest_neighbours_Å": {"Ni–Sn": 2.51, "Au–Sn": 2.8, "Sr–Sn": 3.43}, "neighbours": {"Sr": "8 Sn (4 at 3.43 and 4 at 3.52 Å), 4 Au at 3.48 Å and 4 Ni at 3.60 Å [1 more Sn at 4.17 Å]", "Ni": "5 Sn (1 at 2.51 and 4 at 2.59 Å) and 4 Sr at 3.60 Å", "Au": "4 Sn at 2.80 Å, 4 Au at 3.28 Å and 4 Sr at 3.48 Å", "Sn1": "4 Ni at 2.59 Å, 4 Sn at 3.28 Å and 4 Sr at 3.52 Å", "Sn2": "1 Ni at 2.51 Å, 4 Au at 2.80 Å and 4 Sr at 3.43 Å"}, "lowest_mixture_of_other_formulas": [{"formula": "SrAuSn", "space_group": "Pnma", "share_of_atoms": 0.6, "formation_energy_eV_per_atom": -0.815, "structure_is_from": "the Materials Project"}, {"formula": "NiSn", "space_group": "P6_3/mmc", "share_of_atoms": 0.4, "formation_energy_eV_per_atom": -0.21}], "energy_above_that_mixture_meV_per_atom": 58}, "notes_on_the_results": {"notes": ["The formation energy is relative to fcc Sr (ferromagnetic in r²SCAN, unlike the real metal; the moments lower that metal by about 8 meV per Sr atom), ferromagnetic fcc Ni, fcc Au and grey Sn.", "No lower state came from starting with parallel or opposed spins."]}, "run_times": {"relaxation_and_ground_state": ["The learned potential PET-OMat, first guess at the structure, which DFT may not use (10 atoms): 9 s on 4 vCPUs (AMD EPYC).", "r²SCAN single point, 9 runs: from 7 s (10 atoms, 144 k-points, light settings) to 21 s (20 atoms, 72 k-points, spin-polarised, light settings) on 4 vCPUs (AMD EPYC), summing to 1.9 min.", "r²SCAN single point, 2 runs (20 atoms, 72 k-points, spin-polarised, light settings): 18 to 21 s each on 16 vCPUs (AMD EPYC).", "r²SCAN relaxation (10 atoms, 192 k-points, 6 steps): 13 s on 16 vCPUs (AMD EPYC).", "r²SCAN single point with band energies (10 atoms, 196 k-points, bands at 121 k-points): 12 s on 16 vCPUs (AMD EPYC).", "r²SCAN single point with density of states (10 atoms, 147 k-points, 1,176-point k-mesh for the density of states): 9 s on 16 vCPUs (AMD EPYC).", "r²SCAN+SOC single point with density of states (10 atoms, 147 k-points, 1,176-point k-mesh for the density of states): 34 s on 16 vCPUs (AMD EPYC).", "Together these used 37 vCPU-minutes."]}}